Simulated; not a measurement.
{"formula": "La2PdCuZn4", "space_group": "Amm2", "property": "Bader charges", "method": {"name": "r²SCAN, with Bader's analysis of the density", "program": "our DFT code", "known_error": "In our tests on over 100 crystals, our DFT code's and VASP's mean charges of an element differed by 0.01 e in the median, and by about 0.3 e at most, in perchlorates, where our DFT code's match a calculation with all the electrons."}, "notes": ["Sites are numbered by element in the order of the structure's list, and are given only where an element's atoms differ by 0.05 e or more.", "A Bader charge is not an oxidation state: in a salt it's usually smaller, and in an alloy it also counts how the atoms share the space.", "Our own script averages the atoms' charges, and gives any maximum of the density on a bond between two like atoms of a non-metal or metalloid to those atoms.", "Electrons between the atoms, as in an electride, count as an atom's unless the density has a maximum there."], "structure": {"cell": {"a": 7.22, "b": 4.36, "c": 9.89}, "sites": [["La", "2a", 0, 0, 0], ["La", "2b", 0.5, 0, 0.1403], ["Pd", "2a", 0, 0, 0.2818], ["Cu", "2b", 0.5, 0, 0.8526], ["Zn", "4c", 0.1951, 0, 0.7159], ["Zn", "4c", 0.3153, 0, 0.4244]], "relaxed_in": "r²SCAN", "starting_structure": "a calculated one from the Open Quantum Materials Database"}, "values": {"mean_charges_e": {"La": 1.37, "Pd": -1.04, "Cu": -0.64, "Zn": -0.27}, "charges_of_unlike_sites_e": {"La1": 1.41, "La2": 1.34, "Zn1": -0.23, "Zn2": -0.3}, "mean_basin_volumes_Å3": {"La": 22.3, "Pd": 21.4, "Cu": 17.2, "Zn": 18.1}}, "ground_state": {"method": "r²SCAN", "program": "our DFT code", "energy_above_hull_meV_per_atom": 16, "magnetic_order": "none"}, "run_times": {"this_property": ["Our DFT code, r²SCAN single point with Bader charges (8 atoms, 600 k-points): 76 s on 4 vCPUs (AMD EPYC)."]}}